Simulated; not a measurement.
{"formula": "Cs2AlCl5", "space_group": "P2_1/c", "property": "orbital make-up of the electronic states", "method": {"name": "r²SCAN+rVV10, with Löwdin's projections of the states", "program": "our DFT code", "known_error": "In our tests on 61 crystals, our DFT code and VASP agreed within 0.05 eV on a centre and 1 point on a share nine times in ten, but another choice of orbitals often changes a share by 10 to 60% of itself, and typically moves a centre by 0.1 eV, or by 0.3 for an early metal's d and 0.7 for a metal's p."}, "notes": ["Our DFT code projects the states on free atoms' orbitals, made orthogonal by Löwdin's method, and our own script averages over energy, so counts and shares are approximate.", "A shell's centre is the mean energy of the middle 80% of its filled states, over all its element's atoms, and its marks are the means around their 10% and 90% points. Its count includes its share of the bonds, so a formally empty shell has one too.", "Energies are from the valence-band top, and states are counted down to −17 eV. A shell may have gaps between its marks, so its centre is a mean and needn't be a level. Weight in a distant band can pull a mark far out, and the centre too.", "The shares of the highest filled and the lowest empty state are means over any states that are degenerate with them. Those within 0.3 eV can differ, since a flatter band nearby can outweigh that state.", "The empty d shell of Cs isn't projected on, so the other atoms' shares take in part of that weight.", "These states are calculated without spin–orbit coupling, which would split Cs 5p.", "The remaining notes are on the crystal's structure and ground state.", "The gap of a halide in r²SCAN+rVV10 is typically 25 to 35% too narrow, by our tests."], "caution": "Some of these results are doubtful; see the notes after them.", "values": {"filled_shells": {"Cs 5p": {"electrons_per_atom": 6.0, "centre_eV": -6.42, "lower_mark_eV": -6.7, "upper_mark_eV": -5.9}, "Al 3p": {"electrons_per_atom": 1.5, "centre_eV": null, "lower_mark_eV": null, "upper_mark_eV": -3.1}, "Cl 3p": {"electrons_per_atom": 5.6, "centre_eV": -2.01, "lower_mark_eV": -4.0, "upper_mark_eV": -0.2}}, "shares_within_0.3_eV_of_the_valence_band_top_percent": {"Cl 3p": 96, "the rest": 4}, "shares_within_0.3_eV_of_the_conduction_band_bottom_percent": {"Cl 3p": 7, "the rest": 93}, "shares_of_the_highest_filled_state_percent": {"Cl 3p": 96, "the rest": 4}, "shares_of_the_lowest_empty_state_percent": {"Cl 3p": 4, "the rest": 96}}, "structure": {"cell": {"a": 12.967, "b": 8.744, "c": 9.618, "beta": 102.22}, "sites": [["Cs", "4e", 0.0092, -0.0085, 0.2572], ["Cs", "4e", 0.3469, 0.1654, 0.0873], ["Al", "4e", 0.3141, 0.6623, 0.0765], ["Cl", "4e", 0.095, 0.2475, 1.0261], ["Cl", "4e", 0.1807, 0.8112, 0.0352], ["Cl", "4e", 0.3123, -0.0181, 0.3953], ["Cl", "4e", 0.309, -0.0228, 0.7583], ["Cl", "4e", 0.4582, 0.707, 0.6195]], "relaxed_in": "r²SCAN+rVV10", "starting_structure": "a calculated one from the Alexandria database"}, "ground_state": {"method": "r²SCAN+rVV10", "program": "our DFT code", "energy_above_hull_meV_per_atom": 28, "magnetic_order": "none"}, "notes_on_the_results": {"notes": ["Part of Al 3p lies far down, among the s bands, which pull its lower mark down to −14.8 eV, and can pull its centre too, which comes out at −8.15 eV, so neither is given as a value.", "The highest energy at which Cs 5p holds most of the states is −5.96 eV, and the next band begins 0.60 eV above that.", "The rest of the states lies in shells that aren't named, such as most elements' outer s, or in no orbital, as between the atoms. At the conduction-band bottom it is so large that the named shells are a poor description. Most metals' empty p shells aren't projected on, so their neighbours' counts and shares take in part of that weight.", "The remaining notes are on the crystal's structure and ground state.", "The crystal's relaxation moved far from the starting structure."]}, "run_times": {"this_property": ["Our DFT code, r²SCAN+rVV10 single point with density of states (32 atoms, 3×3×3 k-mesh, 210-point k-mesh for the density of states): 4.3 min on 16 vCPUs (Intel Xeon)."]}}